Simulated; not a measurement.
{"formula": "RbH", "space_group": "Fm-3m", "property": "band gap", "method": {"name": "HSE06, without phonons or spin–orbit coupling, but for the values that name the coupling", "program": "dft", "known_error": "In our tests on 150 semiconductors to which it gave 1 to 4 eV, HSE06 missed the measured gap by 0.3 eV on average, and was up to about 1 eV too narrow in ionic ones."}, "caution": "The crystal's structure or ground state is in some doubt; see the notes after the results.", "values": {"band_gap_eV": 3.9, "gap_type": "direct", "valence_top_at": "L", "conduction_bottom_at": "L", "least_direct_gap_eV": 3.9, "band_gap_with_spin_orbit_eV": 3.9}, "measured": ["The measured optical gap is 4.91 eV, at an unstated temperature, by optical transmission, taken here to be of the form with space group Fm-3m (Ghandehari et al., Modern Physics Letters B, 1995).", "A measured optical gap includes the effect of vibrations, which usually narrow it, by as much as 1 eV in the widest gaps. The exciton's binding lowers it too, and only some calculations include that. It can lie above a calculated one where the gap is indirect or forbidden, or where it is read from a Tauc plot, which depends on the kind of transition that is assumed.", "Measured: band gap 4.91 eV (powder, optical transmission)."], "structure": {"cell": {"a": 5.948}, "sites": [["Rb", "4a", 0, 0, 0], ["H", "4b", 0.5, 0.5, 0.5]], "relaxed_in": "r²SCAN+rVV10", "starting_structure": "a measured one, of the deuterated compound, from the Crystallography Open Database"}, "ground_state": {"method": "r²SCAN+rVV10", "program": "dft", "energy_above_hull_meV_per_atom": 0, "band_gap_eV": 3.24, "magnetic_order": "none"}, "notes_on_the_results": {"notes": ["Spin–orbit coupling doesn't change the gap in r²SCAN on this structure, and so is taken not to change HSE06's.", "The remaining notes are on the crystal's structure and ground state.", "Learned potentials relaxed some other structures of this formula and put them higher, and DFT didn't calculate them, so one may still be lower."]}, "run_times": {"this_property": ["HSE06 single point with band energies (2 atoms, 5×5×5 k-mesh, bands at 2 k-points): 5 s on 16 vCPUs (AMD EPYC).", "r²SCAN single point, 2 runs (2 atoms): 3 s (6×6×6 k-mesh) and 4 s (9×9×9 k-mesh) on 4 vCPUs (AMD EPYC).", "r²SCAN single point with band energies, 2 runs (2 atoms, 6×6×6 k-mesh): 4 s (bands at 47 k-points) and 4 s (bands at 3 k-points) on 4 vCPUs.", "r²SCAN+SOC single point with band energies (2 atoms, 6×6×6 k-mesh, with a search for the band edges over many further k-points): 8 s on 4 vCPUs (Intel Xeon).", "Together these used 2.9 vCPU-minutes.", "Of these, the runs added for a study of the band edges with spin–orbit coupling (methods run: r²SCAN, r²SCAN+SOC) used 92 vCPU-seconds.", "A calculation may also rest on runs that weren't added for it."]}}